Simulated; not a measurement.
{"subject": "A step of wet etching: the Si–O bond of Si(CH₂CH₂CF₃)(CH₃)₂–OSiH₃, attacked in water by F⁻, with 3 further water molecules", "context": "The cluster is a free molecule that stands for one site of a silylated oxide or low-k film, with no lattice to hold it. The etchant is met in ammonium fluoride and buffered HF. Clusters and etchants are crossed systematically, so this needn't be a workable etch, and one step's rate isn't a film's etch rate.", "cluster_smiles": "C[Si:1](C)(CCC(F)(F)F)[O:2][SiH3]", "etchant_smiles": "[F-:3]", "numbered_atoms": "1 is the centre, 2 leaves it, and 3 or an atom like it attacks. Protons on N, O, S and halogens are free to move, so the names are of the starting forms.", "total_charge": -1, "method": {"search": "A learned potential (OrbMol-v2), with a correction for the solvent that we fitted to DFT, searched at random for the complexes, intermediates and saddles, with protons passing directly or by way of the other molecules. It kept only paths on which the named etchant breaks the named bond, though a water may bind the centre too, and which leave the cluster's other bonds whole. So an attack by another of the molecules, on another bond or on a capping group may be faster. Most of that search ran on a quicker network that we taught to copy the potential, which then refined the lowest. All structures are closed shells, so no path by way of radicals, or of the solid's own electrons and holes, was searched.", "structures_and_vibrations": "B3LYP-D4 in PySCF, in a C-PCM continuum of water with SMD's radii (but at least 2 Å for metals), then converged the lowest candidates, followed each saddle downhill to both its ends by relaxations in short steps, and gave the vibrations, by differences of its forces. Its basis is def2-SVP on H to F, and def2-TZVP on heavier atoms without the main groups' f functions, with diffuse functions on N, chalcogens and halogens. Every structure, vibration and energy here is from DFT or beyond. ", "energies": "Final energies are single points by PySCF, in the def2-TZVPD basis with density fitting, in SMD's continuum of water at 25 °C, with SMD18's radii for Br and I and at least 2 Å for each metal. Elements past Kr have def2's scalar-relativistic core potentials, and there is no other relativity, no spin–orbit coupling and no counterpoise correction. The second continuum is C-PCM, with 1.2 times the van der Waals radii (1.32 Å for H, and at least 2.4 Å for metals) and no surface tensions. The values in a vacuum are on the same structures. There most ions with two or more negative charges don't bind their last electrons, which only the basis holds in. CCSD(T) is a composite estimate of its basis limit in a vacuum, with ωB97M-V's solvation energy added: Hartree–Fock in quadruple zeta, MP2's correlation extrapolated from triple and quadruple zeta (both by PySCF), and Psi4's DLPNO-CCSD(T) less its local MP2 in triple zeta, with its normal cut-offs, but for a tight one on pairs and looser ones on triples. The bases are jun-cc-pV(n+d)Z for H, B to F and Al to Cl, cc-pwCVnZ for the d block, and aug-cc-pwCVnZ less its highest diffuse shell for the heavier p block, with core potentials from Cu on. The d block's outer cores and the heavier p block's d shells are correlated, and other cores are frozen. On 14 small reactions of ours, the local approximation was 0.014 eV (0.6% of their mean size) from canonical CCSD(T) on average, and at most 0.04 eV (3%), and bound every complex a little too weakly.", "charges_and_bond_orders": "Charges, Wiberg's bond orders (both in intrinsic atomic orbitals) and frontier levels are ωB97M-V's in SMD. Atoms are numbered by their lines in that point's own structure, and angles are in degrees.", "free_energies": "A free energy adds to each method's energy the zero-point and thermal terms of a rigid rotor and harmonic oscillator, with Grimme's free-rotor entropy for soft modes, at 1 mol/L. Each state is the lowest arrangement that was found for it, with no symmetry number or entropy of conformers, so values are for one bond. Changes of conformer and of hydrogen bonds, the moves of protons away from an intermediate's centre or within the reactants' and products' complexes, and a metal's uptake of water are all taken to be fast.", "barriers_and_rates": "The barrier is the largest rise in free energy along the path, from the separate reactants, their complex, or any intermediate that is reached before that rise's top. B3LYP-D4, with estimated thermal terms, judges which minima off the path are so reached. But where such a minimum seemed deep enough to raise the barrier, and its way in lay within about 30 kJ/mol of that top, ωB97M-V at 25 °C settles it for all methods. Every method's barrier is along the path that is lowest by ωB97M-V, which needn't be its own lowest. Rates are Eyring's, with no tunnelling or recrossing. The continuum is that of pure water at 25 °C at every temperature, which is a rough stand-in for a hot or concentrated bath, and its own entropy is counted in the energy. Bringing molecules together costs a gas's entropy here, so a barrier from the separate reactants probably grows too fast with temperature, by roughly 15 kJ/mol in 100 K, and these rates give no reliable activation energy."}, "known_errors": "These calculations missed their check against measurements, in every method. On 31 measured rates of molecules in water, ωB97M-V's barriers are 13 kJ/mol (17%) off on average, which is over a hundredfold in rate. It orders 49 of 53 clearly different pairs of molecules' rates rightly, but its differences are about as far off as the measured ones are large. Against 19 etch rates of Si, Ge and their compounds, each taken as one site's barrier, it's 27 kJ/mol (30%) off, and orders only 16 of 21 clear pairs rightly, so it doesn't predict selectivities. Its 22 activation energies are 30 kJ/mol (51%) too low on average. No molecule tested an oxidation, fluoride's attack on Si, or any bond of Si or Ge but Si–O, and nothing tested HfO₂, ZrO₂, a low-k film or any III–V compound but AlN. For Si–O bonds, ωB97M-V's barriers are 13 kJ/mol (19%) too high on average for four methylsiloxanes with H₃O⁺ and OH⁻, but 30 (30%) too low against six etch rates of silica. In our own tests, three new searches in place of the one, with an earlier and less thorough way of following them up, moved 102 barriers by 4 kJ/mol (6%) on average, 13 of them by over 10, and by at most 26. Converging and vibrating the structures again in a triple-zeta basis on every atom moved 21 smaller cases' barriers by 1.2 kJ/mol (1.4%) on average, and by at most 4. The forces leave out the grid's response. Adding it, on a finer grid, moved 34 structures' free energies by 0.3 kJ/mol on average (0.4% of a typical barrier), and by at most 3.", "separate_reactants": {"about": "The zero of every level is the cluster alone at 1 mol/L, and the etchant together with its waters at 1 mol/L, each in the continuum.", "cluster": {"centre": "Si2", "centre's_charge": 1.59, "centre's_neighbours": [{"atoms": "Si2–O10", "group": "O(Si), which leaves", "length_ang": 1.668, "bond_order": 0.71, "charge": -1.0, "hydrogen_bonds_accepted": 0}, {"atoms": "Si2–C1", "group": "CH₃", "length_ang": 1.86, "bond_order": 0.84, "charge": -0.91, "angle_from_the_leaving_atom": 107}, {"atoms": "Si2–C3", "group": "CH₃", "length_ang": 1.861, "bond_order": 0.84, "charge": -0.91, "angle_from_the_leaving_atom": 109}, {"atoms": "Si2–C4", "group": "CH₂(C)", "length_ang": 1.877, "bond_order": 0.78, "charge": -0.72, "angle_from_the_leaving_atom": 108}], "highest_filled_eV": -10.181, "lowest_empty_eV": 0.94}, "etchant_with_its_waters": {"molecules": "F⁻ + 3 H₂O", "highest_filled_eV": -11.043, "imaginary_modes_counted_as_real_per_cm": ["44i"]}}, "mechanism": "associative: the centre takes a new group, and the bond breaks afterwards", "lowest_path_found": [{"point": "the reactants' complex", "molecules": "Si₂C₅H₁₃OF₃ + F⁻ + 3 H₂O", "free_energy_at_25_C_kJ_per_mol": {"ωB97M-V": 37.2, "PBE0-D3(BJ)": 38.7, "r²SCAN-D4": 34.7, "LC-ωPBE-D3(BJ)": 40.9, "ωB97M-V in C-PCM": 46.3}, "energy_without_thermal_terms_by_ωB97M-V_kJ_per_mol": -31.7, "centre": "Si2", "centre's_charge": 1.58, "centre's_neighbours": [{"atoms": "Si2–O10", "group": "O(Si), which leaves", "length_ang": 1.678, "bond_order": 0.69, "charge": -0.99, "hydrogen_bonds_accepted": 1}, {"atoms": "Si2–C1", "group": "CH₃", "length_ang": 1.862, "bond_order": 0.84, "charge": -0.91, "angle_from_the_leaving_atom": 108}, {"atoms": "Si2–C3", "group": "CH₃", "length_ang": 1.86, "bond_order": 0.84, "charge": -0.91, "angle_from_the_leaving_atom": 108}, {"atoms": "Si2–C4", "group": "CH₂(C)", "length_ang": 1.872, "bond_order": 0.8, "charge": -0.71, "angle_from_the_leaving_atom": 107}], "imaginary_modes_counted_as_real_per_cm": ["9i"]}, {"point": "saddle 1", "what": "Between the two ends of its descents, Si2–F12 forms.", "unstable_mode_per_cm": "107i", "that_mode_mostly_changes": ["Si2–F12"], "free_energy_at_25_C_kJ_per_mol": {"ωB97M-V": 85.1, "PBE0-D3(BJ)": 96.3, "r²SCAN-D4": 87.4, "LC-ωPBE-D3(BJ)": 97.1, "ωB97M-V in C-PCM": 81.3}, "energy_without_thermal_terms_by_ωB97M-V_kJ_per_mol": 11.2, "centre": "Si2", "centre's_charge": 1.54, "centre's_neighbours": [{"atoms": "Si2–O10", "group": "O(Si), which leaves", "length_ang": 1.754, "bond_order": 0.56, "charge": -1.01, "hydrogen_bonds_accepted": 1}, {"atoms": "Si2–C1", "group": "CH₃", "length_ang": 1.873, "bond_order": 0.84, "charge": -0.89, "angle_from_the_leaving_atom": 101}, {"atoms": "Si2–C3", "group": "CH₃", "length_ang": 1.878, "bond_order": 0.84, "charge": -0.87, "angle_from_the_leaving_atom": 96}, {"atoms": "Si2–C4", "group": "CH₂(C)", "length_ang": 1.896, "bond_order": 0.8, "charge": -0.68, "angle_from_the_leaving_atom": 97}, {"atoms": "Si2–F12", "group": "F", "length_ang": 2.303, "bond_order": 0.17, "charge": -0.74, "hydrogen_bonds_accepted": 1, "angle_from_the_leaving_atom": 172}]}, {"point": "intermediate 1", "what": "an adduct", "molecules": "Si₂C₅H₁₃OF₄⁻ + 3 H₂O", "free_energy_at_25_C_kJ_per_mol": {"ωB97M-V": 75.5, "PBE0-D3(BJ)": 88.3, "r²SCAN-D4": 78.6, "LC-ωPBE-D3(BJ)": 89.3, "ωB97M-V in C-PCM": 71.3}, "energy_without_thermal_terms_by_ωB97M-V_kJ_per_mol": -0.2, "centre": "Si2", "centre's_charge": 1.55, "centre's_neighbours": [{"atoms": "Si2–O10", "group": "O(Si), which leaves", "length_ang": 1.825, "bond_order": 0.48, "charge": -1.02, "hydrogen_bonds_accepted": 1}, {"atoms": "Si2–C1", "group": "CH₃", "length_ang": 1.884, "bond_order": 0.82, "charge": -0.89, "angle_from_the_leaving_atom": 96}, {"atoms": "Si2–C3", "group": "CH₃", "length_ang": 1.892, "bond_order": 0.83, "charge": -0.87, "angle_from_the_leaving_atom": 91}, {"atoms": "Si2–C4", "group": "CH₂(C)", "length_ang": 1.909, "bond_order": 0.78, "charge": -0.68, "angle_from_the_leaving_atom": 93}, {"atoms": "Si2–F12", "group": "F", "length_ang": 1.95, "bond_order": 0.32, "charge": -0.68, "hydrogen_bonds_accepted": 1, "angle_from_the_leaving_atom": 173}]}, {"point": "saddle 2", "what": "Between the two ends of its descents, Si2–O10 breaks.", "unstable_mode_per_cm": "97i", "that_mode_mostly_changes": ["Si2–O10"], "free_energy_at_25_C_kJ_per_mol": {"ωB97M-V": 80.7, "PBE0-D3(BJ)": 89.6, "r²SCAN-D4": 79.9, "LC-ωPBE-D3(BJ)": 94.1, "ωB97M-V in C-PCM": 81.3}, "energy_without_thermal_terms_by_ωB97M-V_kJ_per_mol": 2.0, "centre": "Si2", "centre's_charge": 1.58, "centre's_neighbours": [{"atoms": "Si2–O10", "group": "O(Si), which leaves", "length_ang": 2.308, "bond_order": 0.21, "charge": -1.02, "hydrogen_bonds_accepted": 2}, {"atoms": "Si2–C1", "group": "CH₃", "length_ang": 1.875, "bond_order": 0.85, "charge": -0.88, "angle_from_the_leaving_atom": 83}, {"atoms": "Si2–C3", "group": "CH₃", "length_ang": 1.878, "bond_order": 0.84, "charge": -0.88, "angle_from_the_leaving_atom": 83}, {"atoms": "Si2–C4", "group": "CH₂(C)", "length_ang": 1.888, "bond_order": 0.79, "charge": -0.69, "angle_from_the_leaving_atom": 86}, {"atoms": "Si2–F12", "group": "F", "length_ang": 1.728, "bond_order": 0.49, "charge": -0.66, "hydrogen_bonds_accepted": 0, "angle_from_the_leaving_atom": 179}]}, {"point": "the products' complex", "molecules": "SiC₅H₁₀F₄ + SiH₃O⁻ + 3 H₂O", "free_energy_at_25_C_kJ_per_mol": {"ωB97M-V": 56.6, "PBE0-D3(BJ)": 58.0, "r²SCAN-D4": 49.0, "LC-ωPBE-D3(BJ)": 66.7, "ωB97M-V in C-PCM": 62.7}, "energy_without_thermal_terms_by_ωB97M-V_kJ_per_mol": -5.7, "centre": "Si2", "centre's_charge": 1.64, "centre's_neighbours": [{"atoms": "Si2–O10", "group": "O(Si), which leaves", "length_ang": 5.288, "bond_order": 0, "charge": -1.04, "hydrogen_bonds_accepted": 3}, {"atoms": "Si2–C1", "group": "CH₃", "length_ang": 1.853, "bond_order": 0.85, "charge": -0.92}, {"atoms": "Si2–C3", "group": "CH₃", "length_ang": 1.852, "bond_order": 0.86, "charge": -0.91}, {"atoms": "Si2–C4", "group": "CH₂(C)", "length_ang": 1.867, "bond_order": 0.81, "charge": -0.72}, {"atoms": "Si2–F12", "group": "F", "length_ang": 1.665, "bond_order": 0.58, "charge": -0.57, "hydrogen_bonds_accepted": 2}], "imaginary_modes_counted_as_real_per_cm": ["44i"]}], "barrier": {"at_25_C_kJ_per_mol": {"ωB97M-V": 85.1, "PBE0-D3(BJ)": 96.3, "r²SCAN-D4": 87.4, "LC-ωPBE-D3(BJ)": 97.1, "ωB97M-V in C-PCM": 81.3}, "range_over_the_methods_kJ_per_mol": 15.8, "that_range_as_percent_of_ωB97M-V's_barrier": 19, "by_ωB97M-V_it_runs": "from the separate reactants to saddle 1", "its_parts_by_ωB97M-V_kJ_per_mol": {"energy_in_a_vacuum": -67.6, "the_continuum": 78.8, "zero_point_energy": 11.4, "thermal_enthalpy": -2.9, "minus_T_times_entropy": 65.3}, "the_same_rise_by_the_structures'_B3LYP-D4_kJ_per_mol": 98.4}, "rates": [{"celsius": 25, "barrier_by_ωB97M-V_kJ_per_mol": 85.1, "log10_of_the_rate_per_second_with_1_mol_per_L_of_etchant": {"ωB97M-V": -2.1, "PBE0-D3(BJ)": -4.1, "r²SCAN-D4": -2.5, "LC-ωPBE-D3(BJ)": -4.2, "ωB97M-V in C-PCM": -1.4}, "log10_of_the_dilute_rate_constant_from_the_separate_reactants_by_ωB97M-V_L_per_mol_s": -2.1}, {"celsius": 80, "barrier_by_ωB97M-V_kJ_per_mol": 96.8, "log10_of_the_rate_per_second_with_1_mol_per_L_of_etchant": {"ωB97M-V": -1.5, "PBE0-D3(BJ)": -3.1, "r²SCAN-D4": -1.8, "LC-ωPBE-D3(BJ)": -3.2, "ωB97M-V in C-PCM": -1.0}}], "net_reaction": {"about": "That bond's reaction with the neutral reagent, between separate molecules in the continuum with no explicit water, each at 1 mol/L but for water, which is pure. Against eight measured equilibria, ωB97M-V's net reactions are 28 kJ/mol (109%) too favourable for the four in which HF replaces a borate's OH, and 6 (47%) off on average for the rest. Against the NBS tables (Wagman et al., J. Phys. Chem. Ref. Data 11, Suppl. 2, 1982), ωB97M-V in SMD hydrates a lone HF 14 kJ/mol (43%) too weakly, and a water 4 kJ/mol (16%) too strongly, which by itself makes the side with HF too high.", "smiles": "C[Si](C)(CCC(F)(F)F)O[SiH3] + F >> C[Si](C)(F)CCC(F)(F)F + O[SiH3]", "free_energy_at_25_C_kJ_per_mol": {"ωB97M-V": -33.1, "PBE0-D3(BJ)": -30.4, "r²SCAN-D4": -35.8, "LC-ωPBE-D3(BJ)": -29.3, "CCSD(T)": -30.6, "ωB97M-V in C-PCM": -29.6}, "energy_without_thermal_terms_by_ωB97M-V_kJ_per_mol": -28.2}, "starts_in_the_search": 9477, "series": ["Si(CH₃)₂R–OSiH₃, in which what changes is the group R on the centre", "Si(CH₂CH₂CF₃)(CH₃)₂–OSiH₃ with each etchant"], "structures_ang": {"the separate cluster": ["C 1.300 1.861 0.999", "Si 1.043 0.350 -0.054", "C 2.277 0.244 -1.443", "C -0.697 0.297 -0.756", "C -1.802 0.377 0.301", "C -3.194 0.313 -0.276", "F -3.443 -0.852 -0.925", "F -4.148 0.423 0.682", "F -3.440 1.302 -1.170", "O 1.231 -0.974 0.943", "Si 1.096 -2.605 1.020", "H 1.155 2.775 0.399", "H 2.322 1.883 1.412", "H 0.588 1.888 1.839", "H 3.309 0.241 -1.055", "H 2.130 -0.675 -2.035", "H 2.170 1.107 -2.121", "H -0.795 -0.633 -1.342", "H -0.792 1.131 -1.472", "H -1.748 1.317 0.871", "H -1.731 -0.449 1.026", "H 2.011 -3.254 0.046", "H -0.296 -3.029 0.720", "H 1.455 -3.039 2.391"], "the reactants' complex": ["C 0.077 2.241 -1.668", "Si 1.233 0.956 -0.976", "C 2.983 1.211 -1.551", "C 1.164 0.920 0.895", "C -0.245 0.782 1.478", "C -0.274 0.758 2.984", "F 0.247 1.877 3.543", "F 0.413 -0.284 3.512", "F -1.543 0.655 3.466", "O 0.716 -0.552 -1.501", "Si 0.211 -1.266 -2.899", "F -2.052 -2.605 0.658", "O -2.808 -0.663 -0.886", "O 0.552 -2.622 0.542", "O -2.830 -2.188 3.086", "H 0.340 3.239 -1.281", "H -0.967 2.029 -1.387", "H 0.134 2.277 -2.769", "H 3.361 2.193 -1.222", "H 3.041 1.176 -2.652", "H 3.651 0.433 -1.148", "H 1.808 0.096 1.244", "H 1.632 1.856 1.248", "H -0.732 -0.147 1.146", "H -0.893 1.618 1.171", "H -0.755 -0.395 -3.610", "H -0.427 -2.556 -2.556", "H 1.375 -1.514 -3.788", "H -2.495 -1.398 -0.287", "H -2.170 0.052 -0.757", "H -0.442 -2.636 0.601", "H 0.731 -1.906 -0.093", "H -2.524 -2.336 2.146", "H -2.512 -1.301 3.309"], "saddle 1": ["C -0.895 1.908 1.959", "Si -0.032 1.019 0.554", "C 1.246 2.008 -0.402", "C 0.034 -0.866 0.740", "C -1.238 -1.616 0.334", "C -1.153 -3.100 0.577", "F -2.287 -3.749 0.203", "F -0.956 -3.418 1.883", "F -0.141 -3.692 -0.107", "O -1.275 1.081 -0.682", "Si -2.802 1.596 -0.898", "F 1.768 0.770 1.968", "O 2.537 -1.112 -1.943", "O -0.012 -0.268 -2.857", "O 3.458 -0.487 0.571", "H -0.261 1.994 2.852", "H -1.815 1.368 2.240", "H -1.193 2.923 1.645", "H 0.732 2.755 -1.029", "H 1.825 1.357 -1.074", "H 1.954 2.525 0.259", "H 0.887 -1.245 0.159", "H 0.264 -1.072 1.795", "H -1.462 -1.494 -0.735", "H -2.118 -1.264 0.894", "H -2.907 3.077 -0.785", "H -3.737 1.001 0.095", "H -3.251 1.200 -2.258", "H 2.846 -0.877 -1.030", "H 2.567 -2.080 -1.972", "H 0.854 -0.543 -2.483", "H -0.474 0.192 -2.126", "H 4.243 0.075 0.511", "H 2.795 0.035 1.140"], "intermediate 1": ["C -0.915 1.897 1.964", "Si 0.091 0.991 0.654", "C 1.259 2.014 -0.425", "C 0.050 -0.915 0.761", "C -1.236 -1.618 0.324", "C -1.218 -3.104 0.569", "F -2.363 -3.708 0.151", "F -1.084 -3.430 1.881", "F -0.206 -3.738 -0.077", "O -1.192 1.049 -0.642", "Si -2.709 1.571 -0.852", "F 1.593 0.812 1.884", "O 2.559 -1.118 -1.952", "O -0.026 -0.279 -2.806", "O 3.502 -0.402 0.561", "H -0.363 2.045 2.903", "H -1.834 1.332 2.196", "H -1.231 2.887 1.593", "H 0.696 2.819 -0.923", "H 1.695 1.390 -1.222", "H 2.089 2.460 0.141", "H 0.900 -1.309 0.182", "H 0.260 -1.164 1.812", "H -1.428 -1.489 -0.750", "H -2.116 -1.232 0.860", "H -2.826 3.054 -0.743", "H -3.665 0.989 0.134", "H -3.178 1.184 -2.212", "H 2.870 -0.853 -1.051", "H 2.586 -2.086 -1.945", "H 0.854 -0.552 -2.468", "H -0.454 0.189 -2.052", "H 4.230 0.229 0.461", "H 2.810 0.081 1.089"], "saddle 2": ["C -1.795 1.703 -1.416", "Si -1.186 -0.036 -1.065", "C -2.221 -1.276 -0.109", "C 0.677 -0.328 -1.178", "C 1.028 -1.810 -1.356", "C 2.505 -2.074 -1.488", "F 3.066 -1.443 -2.551", "F 2.773 -3.395 -1.653", "F 3.216 -1.680 -0.402", "O -0.767 0.821 1.036", "Si -1.880 1.278 2.118", "F -1.521 -0.682 -2.631", "O 1.111 2.654 0.691", "O 0.874 -0.908 2.237", "O 2.947 0.975 1.990", "H -1.019 2.444 -1.174", "H -2.678 1.945 -0.806", "H -2.067 1.818 -2.477", "H -2.586 -2.081 -0.766", "H -1.642 -1.730 0.709", "H -3.100 -0.789 0.344", "H 1.023 0.239 -2.059", "H 1.200 0.081 -0.307", "H 0.558 -2.231 -2.257", "H 0.687 -2.414 -0.501", "H -2.145 0.223 3.143", "H -1.451 2.496 2.871", "H -3.204 1.607 1.510", "H 0.377 1.971 0.781", "H 1.265 2.728 -0.262", "H 0.242 -0.304 1.744", "H 0.995 -1.673 1.657", "H 2.314 0.234 2.123", "H 2.403 1.636 1.505"], "the products' complex": ["C 2.917 0.797 -1.418", "Si 1.215 0.505 -2.088", "C 1.044 0.886 -3.892", "C 0.548 -1.189 -1.671", "C 0.625 -1.558 -0.185", "C 0.042 -2.913 0.125", "F 0.656 -3.920 -0.547", "F -1.275 -3.003 -0.186", "F 0.144 -3.220 1.441", "O -1.661 0.630 2.348", "Si -1.758 -0.647 3.324", "F 0.220 1.571 -1.286", "O -2.845 2.909 2.962", "O -2.394 0.607 -0.203", "O 0.627 1.792 1.669", "H 2.952 0.634 -0.329", "H 3.255 1.824 -1.629", "H 3.628 0.099 -1.891", "H 1.356 1.921 -4.105", "H 1.683 0.208 -4.481", "H 0.003 0.757 -4.230", "H -0.496 -1.232 -2.026", "H 1.115 -1.916 -2.277", "H 1.665 -1.578 0.172", "H 0.077 -0.838 0.440", "H -0.418 -1.139 3.775", "H -2.529 -0.355 4.575", "H -2.439 -1.817 2.687", "H -2.172 3.432 3.421", "H -2.389 2.039 2.750", "H -2.131 0.585 0.763", "H -1.607 0.951 -0.652", "H -0.220 1.333 1.944", "H 0.561 1.845 0.703"]}, "run_times": ["search by a learned potential (OrbMol-v2) plus a model of solvation (34 atoms): 653 s on 32 vCPUs (AMD EPYC).", "convergence of saddles, with the descents to their ends, by B3LYP-D4 in C-PCM water, in PySCF, 2 runs (34 atoms): 647 to 1,219 s each on 16 vCPUs (AMD EPYC, Intel Xeon).", "relaxation of the lowest candidates by B3LYP-D4 in C-PCM water, in PySCF, 3 runs (34 atoms): 677 to 755 s each on 16 vCPUs (AMD EPYC, Intel Xeon).", "vibrations by B3LYP-D4 in C-PCM water, in PySCF, 5 runs (34 atoms): 876 to 1,547 s each on 32 vCPUs (AMD EPYC, Intel Xeon).", "search by a learned potential (OrbMol-v2) plus a model of solvation, 3 runs (10 to 24 atoms): 43 to 189 s each on 16 vCPUs (AMD EPYC, Intel Xeon).", "relaxation of the lowest candidates by B3LYP-D4 in C-PCM water, in PySCF, 2 runs (20 to 24 atoms): 211 to 624 s each on 8 vCPUs (AMD EPYC).", "vibrations by B3LYP-D4 in C-PCM water, in PySCF, 2 runs (20 to 24 atoms): 262 to 483 s each on 16 vCPUs (AMD EPYC).", "relaxation of the lowest candidates by B3LYP-D4 in C-PCM water, in PySCF, 3 runs (2 to 10 atoms): 12 to 149 s each on 4 vCPUs (AMD EPYC, Intel Xeon).", "vibrations by B3LYP-D4 in C-PCM water, in PySCF, 3 runs (2 to 10 atoms): 7 to 75 s each on 4 vCPUs (AMD EPYC, Intel Xeon).", "search by a learned potential (OrbMol-v2) plus a model of solvation, 2 runs (2 to 6 atoms): 11 to 18 s each on 4 vCPUs (AMD EPYC).", "def2-TZVPD single points in PySCF, in four functionals in SMD water, and in ωB97M-V also in C-PCM and a vacuum, 5 runs (34 atoms): 958 to 1,169 s each on 8 vCPUs (AMD EPYC, Intel Xeon).", "def2-TZVPD single points in PySCF, in four functionals in SMD water, and in ωB97M-V also in C-PCM and a vacuum, 5 runs (2 to 24 atoms): 11 to 743 s each on 4 vCPUs (AMD EPYC, Intel Xeon)."]}